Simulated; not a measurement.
{"material": "amorphous Al₀.₉B₀.₁O₁.₅ on GaN", "family": "amorphous insulators on GaN and silicon carbide", "design": {"channel": "GaN", "host": "Al", "guest": "B", "share": 0.1, "nitrogen": 0}, "what": "one cell of amorphous Al₀.₉B₀.₁O₁.₅", "formula": "Al45B5O75", "method": "Quenched from the melt with the learned potential PET-MAD, which also gave the vibrations, and relaxed with its cell in r²SCAN (our DFT code). The gap with vibrations is from one snapshot, so its difference from the gap at rest is noisy. A gap is at Γ. It passes over one filled level for every 20 anions, and up to as many empty ones that are spread over fewer than ten atoms. Our DFT code is version 0.2.0, and VASP is version 6.6.1, in our patched build r10. PET-MAD gives forces in two ways, as the gradient of its energy and by a quicker direct prediction, which needn't agree with it. This cell was quenched with the gradient, and the glasses in the method's own check against measurements with the direct forces. The optical permittivity is from r²SCAN in VASP.", "check_against_measurements": {"summary": "Barriers for holes were compared with 18 photoemission values from three groups, mostly of simple oxides on GaN. A change of insulator within one group's values was 0.63 eV off, against 1.03 eV for predicting no change, but among the metal oxides alone it was hardly better than predicting no change. Barriers for electrons failed the same check (1.6 eV off, no better than no change), and oxynitrides, the interface's own dipole and the other properties are unchecked.", "properties": {"barrier for holes": {"bar": "missed, with an error in a change of 0.63 eV, where 0.5 was allowed and predicting no change gives 1.03", "least_change_taken_as_resolved": "0.65 eV"}}, "failed": {"barrier for electrons": "an error in a change of 1.63 eV, against a bar of 0.50 and 1.60 for predicting no change"}}, "known_limit": "Against 12 measured cases on GaN and SiC, ten of this method's conduction edges were within about 0.8 eV, as often high as low. MgO's was about 3 eV too low, and that of an oxide of Al and Ti 1.5 eV too high. So a change in the barrier for electrons between insulators was no better than predicting none.", "caveats": ["By our own rule, a cell is partly crystallised if its cations' strongest Bragg peak is over half a perfect crystal's. Glassy ones have 0.15 to 0.4 of it, and some lie between.", "The hybrid's gaps of these glasses can miss those of real films by about 2 eV either way. Silica's is 9.9 eV against a measured 8.9 (Afanas'ev and Stesmans, 2000), and MgO's barriers on GaN are 2.3 eV for holes and 0.1 for electrons, against a measured 1.2 and 2.8 (Supardan and colleagues, 2019)."], "quench_ps": 14.1, "partly_crystallised": false, "density_g_cm3": 3.012, "optical_permittivity_zz": 2.725, "gap_ev": {"r2scan": 4.481, "hse06": 5.557, "dielectric_dependent_pbe0": 7.487, "dielectric_dependent_pbe0_with_vibrations": 7.363}, "cations": {"Al": {"anions_around": 4.578, "median_bond_angstrom": 1.809}, "B": {"anions_around": 3.4, "median_bond_angstrom": 1.418}}, "largest_force_left_ev_angstrom": 0.049, "structure_from_learned_potential": {"lattice_angstrom": [[11.079, 0.0, 0.0], [0.0, 11.079, 0.0], [0.0, 0.0, 11.079]], "sites_fractional": [["B", 0.3131, 0.4044, 0.7557], ["O", 0.5378, 0.251, 0.4524], ["O", 0.3758, 0.7629, 0.0001], ["O", 0.8531, 0.2694, 0.9399], ["O", 0.6849, 0.6665, 0.6958], ["O", 0.4659, 0.4372, 0.0488], ["O", 0.5685, 0.9359, 0.0477], ["Al", 0.9142, 0.7988, 0.3462], ["O", 0.1588, 0.0225, 0.6748], ["O", 0.7341, 0.4518, 0.065], ["O", 0.5714, 0.6575, 0.9679], ["O", 0.0389, 0.7501, 0.4169], ["O", 0.9516, 0.1159, 0.7844], ["O", 0.3064, 0.2653, 0.0432], ["Al", 0.4819, 0.2017, 0.8117], ["O", 0.953, 0.897, 0.8358], ["Al", 0.9203, 0.0645, 0.3269], ["Al", 0.8275, 0.9879, 0.7931], ["B", 0.9921, 0.2456, 0.148], ["Al", 0.7265, 0.972, 0.5098], ["O", 0.922, 0.3491, 0.1837], ["Al", 0.1076, 0.5098, 0.9296], ["Al", 0.5072, 0.3527, 0.3389], ["Al", 0.7127, 0.3471, 0.6999], ["Al", 0.3285, 0.412, 0.9717], ["B", 0.4741, 0.7357, 0.9365], ["Al", 0.2897, 0.7993, 0.2469], ["O", 0.6326, 0.0928, 0.5602], ["O", 0.4889, 0.4972, 0.4038], ["Al", 0.9511, 0.7421, 0.8783], ["Al", 0.8521, 0.4358, 0.9455], ["Al", 0.4464, 0.0071, 0.1079], ["O", 0.78, 0.4516, 0.8013], ["O", 0.62, 0.2458, 0.7587], ["Al", 0.6351, 0.7166, 0.5568], ["B", 0.2564, 0.3016, 0.3237], ["Al", 0.7459, 0.3349, 0.1874], ["O", 0.3698, 0.9317, 0.2293], ["O", 0.0566, 0.2398, 0.6115], ["O", 0.0135, 0.398, 0.8524], ["Al", 0.1024, 0.2182, 0.4467], ["O", 0.8382, 0.6956, 0.2423], ["Al", 0.4878, 0.5204, 0.5653], ["O", 0.9382, 0.6901, 0.7054], ["Al", 0.9439, 0.64, 0.1316], ["O", 0.4519, 0.1344, 0.2033], ["Al", 0.2138, 0.5276, 0.212], ["O", 0.7424, 0.3574, 0.3704], ["O", 0.5031, 0.7789, 0.8229], ["O", 0.6052, 0.8721, 0.5739], ["Al", 0.471, 0.6271, 0.3111], ["Al", 0.6073, 0.0375, 0.9377], ["O", 0.4818, 0.6775, 0.5553], ["Al", 0.7387, 0.4765, 0.4789], ["Al", 0.4643, 0.2679, 0.1058], ["O", 0.5325, 0.7723, 0.3561], ["O", 0.7062, 0.6264, 0.4427], ["O", 0.1804, 0.8285, 0.133], ["O", 0.2532, 0.4826, 0.844], ["Al", 0.9338, 0.1284, 0.6133], ["O", 0.2252, 0.1655, 0.3239], ["O", 0.5984, 0.6121, 0.2126], ["Al", 0.4797, 0.1315, 0.5467], ["Al", 0.6678, 0.735, 0.8456], ["O", 0.2368, 0.3161, 0.4573], ["O", 0.9994, 0.3542, 0.4272], ["O", 0.6273, 0.4412, 0.592], ["O", 0.7594, 0.1904, 0.1136], ["Al", 0.7035, 0.2136, 0.4677], ["Al", 0.2408, 0.8829, 0.6888], ["O", 0.9553, 0.9255, 0.2513], ["O", 0.5113, 0.0367, 0.8093], ["O", 0.3664, 0.3365, 0.2749], ["O", 0.807, 0.6706, 0.8871], ["O", 0.2912, 0.8044, 0.4094], ["Al", 0.3565, 0.07, 0.3128], ["O", 0.8555, 0.4924, 0.586], ["O", 0.3896, 0.8895, 0.6389], ["Al", 0.9791, 0.3895, 0.5849], ["O", 0.3641, 0.4788, 0.6479], ["Al", 0.6881, 0.7193, 0.3087], ["O", 0.9966, 0.1566, 0.2281], ["O", 0.0901, 0.6539, 0.8615], ["Al", 0.008, 0.2431, 0.8818], ["O", 0.23, 0.335, 0.6889], ["O", 0.9665, 0.7732, 0.0455], ["O", 0.331, 0.6419, 0.2334], ["Al", 0.2306, 0.4462, 0.5548], ["O", 0.5866, 0.3308, 0.2052], ["Al", 0.0355, 0.9, 0.1119], ["O", 0.0524, 0.5716, 0.2352], ["O", 0.2269, 0.5588, 0.4366], ["Al", 0.5299, 0.9062, 0.7255], ["O", 0.8165, 0.2591, 0.5943], ["O", 0.2015, 0.8828, 0.8443], ["Al", 0.2596, 0.8712, 0.9907], ["O", 0.8373, 0.9984, 0.6272], ["O", 0.0029, 0.0919, 0.4605], ["O", 0.693, 0.894, 0.8097], ["O", 0.2125, 0.5004, 0.0558], ["O", 0.7644, 0.0755, 0.9294], ["O", 0.3135, 0.0207, 0.0179], ["O", 0.7761, 0.0898, 0.3895], ["O", 0.0604, 0.241, 0.0445], ["Al", 0.2186, 0.1774, 0.6978], ["Al", 0.2039, 0.1446, 0.0132], ["O", 0.4211, 0.0187, 0.4474], ["Al", 0.4367, 0.847, 0.4846], ["Al", 0.0801, 0.0012, 0.8341], ["O", 0.3815, 0.1605, 0.6679], ["Al", 0.8205, 0.5886, 0.7244], ["O", 0.5256, 0.178, 0.9793], ["O", 0.0907, 0.503, 0.6204], ["O", 0.3971, 0.3395, 0.8311], ["Al", 0.0187, 0.4243, 0.2891], ["O", 0.7715, 0.8462, 0.4062], ["O", 0.1821, 0.7445, 0.6276], ["B", 0.7894, 0.179, 0.9972], ["Al", 0.1778, 0.7059, 0.4693], ["Al", 0.5923, 0.5311, 0.0721], ["O", 0.0831, 0.0111, 0.0081], ["O", 0.1661, 0.3752, 0.2586], ["Al", 0.086, 0.6406, 0.7016], ["O", 0.9595, 0.5313, 0.0187], ["O", 0.1599, 0.1639, 0.8547]]}, "structure_after_r2scan": {"lattice_angstrom": [[11.259, 0.205, 0.144], [0.205, 11.014, -0.12], [0.144, -0.12, 10.98]], "sites_fractional": [["B", 0.3094, 0.3958, 0.7531], ["O", 0.5317, 0.2523, 0.4521], ["O", 0.3741, 0.7669, 0.9975], ["O", 0.8593, 0.2723, 0.9436], ["O", 0.6907, 0.6696, 0.7025], ["O", 0.4671, 0.4367, 0.0424], ["O", 0.5721, 0.9272, 0.043], ["Al", 0.9094, 0.7979, 0.3503], ["O", 0.1633, 0.0253, 0.6689], ["O", 0.7328, 0.452, 0.0661], ["O", 0.5713, 0.6583, 0.9683], ["O", 0.0331, 0.7522, 0.4221], ["O", 0.958, 0.1164, 0.7842], ["O", 0.3079, 0.2693, 0.0433], ["Al", 0.4883, 0.195, 0.8179], ["O", 0.9632, 0.8964, 0.8347], ["Al", 0.9191, 0.0661, 0.3282], ["Al", 0.838, 0.9883, 0.7959], ["B", 0.9891, 0.2446, 0.1472], ["Al", 0.7257, 0.97, 0.5181], ["O", 0.919, 0.3501, 0.1853], ["Al", 0.1074, 0.51, 0.933], ["Al", 0.4986, 0.3521, 0.3386], ["Al", 0.7089, 0.347, 0.7069], ["Al", 0.3286, 0.415, 0.9718], ["B", 0.4763, 0.7401, 0.9379], ["Al", 0.2969, 0.8003, 0.235], ["O", 0.6266, 0.0929, 0.5581], ["O", 0.4843, 0.4984, 0.4058], ["Al", 0.9499, 0.7433, 0.8819], ["Al", 0.8536, 0.4397, 0.9478], ["Al", 0.4531, 0.0184, 0.092], ["O", 0.783, 0.4509, 0.8026], ["O", 0.6216, 0.2524, 0.7776], ["Al", 0.6338, 0.7141, 0.5653], ["B", 0.2509, 0.2982, 0.3171], ["Al", 0.741, 0.3376, 0.1909], ["O", 0.3757, 0.9304, 0.2166], ["O", 0.0406, 0.2522, 0.6112], ["O", 0.0159, 0.4005, 0.8511], ["Al", 0.0957, 0.2218, 0.4479], ["O", 0.8367, 0.6939, 0.2453], ["Al", 0.4877, 0.5189, 0.569], ["O", 0.9393, 0.6877, 0.7093], ["Al", 0.9471, 0.6432, 0.1346], ["O", 0.4524, 0.1367, 0.2046], ["Al", 0.2175, 0.5267, 0.2236], ["O", 0.7379, 0.3531, 0.3696], ["O", 0.5111, 0.7862, 0.8259], ["O", 0.6077, 0.8718, 0.5861], ["Al", 0.4718, 0.6263, 0.311], ["Al", 0.6248, 0.0157, 0.9279], ["O", 0.4845, 0.6761, 0.5674], ["Al", 0.7403, 0.4709, 0.4831], ["Al", 0.4628, 0.2696, 0.1066], ["O", 0.5295, 0.7709, 0.3613], ["O", 0.7021, 0.6206, 0.4447], ["O", 0.1811, 0.8319, 0.1335], ["O", 0.2498, 0.4778, 0.8426], ["Al", 0.9262, 0.1375, 0.6135], ["O", 0.2242, 0.1633, 0.3128], ["O", 0.5997, 0.611, 0.2132], ["Al", 0.4778, 0.1299, 0.5401], ["Al", 0.6737, 0.7404, 0.8542], ["O", 0.2297, 0.312, 0.4531], ["O", 0.9977, 0.3616, 0.4232], ["O", 0.6273, 0.4409, 0.5969], ["O", 0.7583, 0.1939, 0.1146], ["Al", 0.6974, 0.2119, 0.4683], ["Al", 0.2354, 0.8802, 0.6818], ["O", 0.953, 0.9222, 0.256], ["O", 0.5248, 0.0317, 0.8043], ["O", 0.3606, 0.3416, 0.2741], ["O", 0.8106, 0.6682, 0.8939], ["O", 0.2872, 0.8051, 0.4023], ["Al", 0.3562, 0.0661, 0.3053], ["O", 0.8562, 0.4948, 0.5858], ["O", 0.3818, 0.8858, 0.632], ["Al", 0.9863, 0.4033, 0.5819], ["O", 0.3607, 0.472, 0.6416], ["Al", 0.6872, 0.7151, 0.3127], ["O", 0.9904, 0.151, 0.2214], ["O", 0.0903, 0.6547, 0.8635], ["Al", 0.0112, 0.2457, 0.88], ["O", 0.2306, 0.3269, 0.6833], ["O", 0.9672, 0.776, 0.049], ["O", 0.3376, 0.6404, 0.2289], ["Al", 0.2341, 0.4454, 0.5469], ["O", 0.5815, 0.3344, 0.2042], ["Al", 0.0364, 0.9016, 0.1147], ["O", 0.0526, 0.5752, 0.2376], ["O", 0.2251, 0.5562, 0.4208], ["Al", 0.5107, 0.9025, 0.7183], ["O", 0.8002, 0.2558, 0.5933], ["O", 0.2068, 0.8839, 0.8394], ["Al", 0.2563, 0.8785, 0.9897], ["O", 0.8365, 0.0032, 0.631], ["O", 0.0006, 0.0968, 0.4598], ["O", 0.7141, 0.894, 0.8334], ["O", 0.2128, 0.5053, 0.0599], ["O", 0.7685, 0.0829, 0.9264], ["O", 0.3144, 0.0253, 0.0138], ["O", 0.7764, 0.086, 0.3925], ["O", 0.0627, 0.2427, 0.0447], ["Al", 0.2317, 0.1696, 0.7028], ["Al", 0.207, 0.1516, 0.0144], ["O", 0.4177, 0.0172, 0.4425], ["Al", 0.4282, 0.8483, 0.4754], ["Al", 0.083, 0.0025, 0.8353], ["O", 0.3883, 0.1502, 0.6714], ["Al", 0.8236, 0.5888, 0.729], ["O", 0.5201, 0.1613, 0.9851], ["O", 0.0974, 0.5079, 0.6152], ["O", 0.3936, 0.3318, 0.8276], ["Al", 0.017, 0.4274, 0.283], ["O", 0.7664, 0.8416, 0.4132], ["O", 0.1801, 0.7428, 0.6223], ["B", 0.7912, 0.1844, 0.9972], ["Al", 0.1736, 0.7074, 0.4609], ["Al", 0.59, 0.5297, 0.07], ["O", 0.0883, 0.0074, 0.0082], ["O", 0.1624, 0.3718, 0.2536], ["Al", 0.0876, 0.6438, 0.7027], ["O", 0.9599, 0.5307, 0.0229], ["O", 0.1632, 0.1624, 0.8553]]}, "run_times": ["r²SCAN and HSE06 on the channel's crystal in our DFT code (4 atoms): 11 s on 16 vCPUs (Intel Xeon).", "melt and quench of the insulator on the channel with PET-MAD, 10 runs (307 atoms): 722 to 2,619 s each on 16 vCPUs (AMD EPYC, Intel Xeon).", "r²SCAN relaxation of the stack in our DFT code, 10 runs (397 atoms): 293 to 1,126 s each on 16 vCPUs (AMD EPYC, Intel Xeon).", "melt, quench and vibrations of the glass with PET-MAD, on its energy's gradient, 6 runs (125 atoms): 2,302 to 2,763 s each on 4 vCPUs (Intel Xeon).", "r²SCAN relaxation of the glass in our DFT code, 6 runs (125 atoms): 139 to 656 s each on 16 vCPUs (AMD EPYC).", "levels of the glass in our DFT code, once with HSE06 and twice with dielectric-dependent PBE0, 6 runs (125 atoms): 129 to 188 s each on 16 vCPUs (AMD EPYC)."]}